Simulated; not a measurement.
{"material": "amorphous B₇₆H₂₄ at 2.201 g/cm³", "family": "covalent amorphous films", "design": {"base": "B", "second": "H", "second_percent": 24, "third": null, "third_percent": 0, "fourth": null, "fourth_percent": 0, "packing": 102}, "nominal_atomic_percent": {"B": 76.0, "H": 24.0}, "method": "One cell of this glass, which learned potentials quenched from the melt and DFT then relaxed. One cell's values scatter about the glass's. Springs hindered gas molecules from forming while it was hot, and where there is Si they also hinder any O from bonding to C or H. The density is an input. So fast a quench leaves far more dangling bonds than a real film has, and the composition may really crystallise or unmix. VASP then calculated the cells in r²SCAN+rVV10 at one k-point, without spin. A cell counts as relaxed if no force is over 0.15 eV/Å. A learned potential proposes how the ions follow a strain or a field, and directions in which it slides are pinned. That can leave one cell's modulus a fifth too high. The moduli are Voigt's averages, an upper bound. Neighbours are counted within 0.4 Å of the sum of their covalent radii but not across four-membered rings, and their means are over the atoms other than hydrogen. The mean bond length averages each kind of bond's median, and leaves out bonds to hydrogen. The formation energy is from the elements' crystals and molecules, whose runs had their own cutoff and k-meshes, with no correction. The electrons' responses are plain r²SCAN's. The spectrum is of independent electrons on a finer mesh, with the empty bands raised by HSE06's shift. The index is at 633 nm, from ε∞ in a finite field, with that spectrum's dispersion. A defect's absorption can pull a cell's index below √ε∞.", "check_against_measurements": {"summary": "Against measurements on deposited films, at their measured densities, this method's mean error, and its root-mean-square error in a change, were: Young's modulus 15% high and 31% (9 cases, and 4 with no value); index 31% high and 76% (10 cases, and 7 with no value); dielectric constant κ 4% low and 23% (13 cases, and 1 with no value). Over amorphous materials of all sorts, they were 1% high and 2% for 50 bond lengths, and 1% high and 13% for 53 coordination numbers. The index did no better than predicting no change. No formation energy or thermal conductivity was compared.", "properties": {"Young's modulus": {"bar": "missed, with an error in a change of 31%, against a bar of 22% and 143% for predicting no change", "least_change_taken_as_resolved": "37%"}, "dielectric constant κ": {"bar": "missed, with an error in a change of 23%, against a bar of 15% and 40% for predicting no change", "least_change_taken_as_resolved": "27%"}, "mean bond length": {"bar": "missed, with an error in a change of 2.7% among films, against a bar of 2% and 22% for predicting no change", "least_change_taken_as_resolved": "4%"}, "mean coordination number": {"bar": "missed, with an error in a change of 13% (15% among films), against a bar of 10% and 69% for predicting no change", "least_change_taken_as_resolved": "17%"}}, "failed": {"refractive index": "an error in a change of 76%, against a bar of 3.5% and 18% for predicting no change"}}, "caution": "Some of these results are doubtful; see the notes after them.", "atoms_in_the_cell": {"B": 91, "H": 29}, "density_g_per_cm3": 2.201, "youngs_modulus_gpa": 315.402, "mean_coordination": 6.231, "mean_bond_length_angstrom": 1.763, "formation_energy_ev_per_atom": 0.16, "pressure_gpa": 11.093, "bulk_modulus_gpa": 174.166, "shear_modulus_gpa": 131.617, "electronic_dielectric_constant": 9.7, "hse06_gap_between_levels_at_gamma_ev": 0.83, "failures": ["It gave no ions' response. The learned potential, which proposes the ions' moves, kept sliding into other minima."], "structure_from_the_learned_potential": {"cubic_cell_side_angstrom": 9.143, "positions_angstrom": {"B": [[6.41, 8.841, 4.023], [6.679, 3.711, 1.121], [5.257, 0.058, 1.566], [6.384, 7.119, 3.857], [3.865, 7.42, 9.118], [0.331, 4.369, 1.14], [8.667, 0.417, 5.863], [3.906, 8.289, 2.842], [7.198, 8.831, 1.219], [7.02, 6.222, 2.458], [0.225, 6.096, 0.856], [4.46, 8.047, 5.843], [7.741, 8.219, 7.889], [1.522, 1.824, 1.219], [7.965, 8.008, 6.217], [8.765, 4.95, 8.804], [7.064, 4.327, 7.085], [8.921, 0.528, 7.743], [5.61, 7.898, 0.388], [4.991, 3.492, 3.685], [7.623, 8.191, 2.909], [8.644, 5.377, 2.403], [7.321, 2.695, 6.906], [8.837, 1.885, 6.704], [2.796, 7.577, 1.544], [4.515, 1.385, 0.805], [6.647, 6.635, 0.736], [4.495, 5.601, 1.961], [4.803, 6.722, 3.212], [3.579, 1.383, 8.144], [8.142, 3.443, 0.246], [1.996, 4.279, 5.435], [1.946, 3.757, 1.333], [8.098, 7.101, 1.478], [3.525, 3.039, 7.719], [4.872, 2.611, 5.21], [2.859, 5.118, 2.324], [2.843, 6.943, 7.82], [3.407, 1.686, 5.436], [2.738, 4.009, 8.869], [1.93, 2.615, 5.513], [2.167, 2.385, 8.678], [6.376, 8.022, 6.748], [3.688, 6.537, 6.395], [4.964, 2.321, 8.538], [2.378, 2.507, 2.608], [5.0, 0.423, 3.287], [3.779, 0.408, 6.577], [4.889, 8.062, 4.237], [1.544, 3.389, 4.005], [6.197, 8.857, 8.221], [6.847, 6.561, 5.369], [3.395, 5.255, 5.369], [2.191, 8.445, 2.826], [2.318, 1.779, 4.115], [6.926, 0.241, 5.463], [3.722, 4.216, 1.14], [5.994, 5.104, 5.99], [4.357, 6.145, 7.998], [7.691, 5.052, 5.651], [4.207, 1.821, 3.78], [8.199, 3.564, 1.975], [3.449, 3.407, 6.109], [8.829, 7.046, 7.409], [5.438, 6.582, 6.682], [6.603, 0.514, 2.575], [8.62, 6.505, 5.77], [4.489, 7.368, 1.551], [2.821, 8.077, 6.496], [1.458, 0.895, 2.845], [6.988, 4.52, 2.603], [7.742, 1.82, 5.411], [4.436, 4.095, 8.647], [4.135, 2.806, 2.25], [8.057, 6.53, 8.94], [4.091, 5.135, 3.717], [5.677, 5.109, 7.753], [6.015, 5.235, 1.446], [2.588, 0.835, 0.252], [5.546, 0.331, 6.707], [6.951, 5.02, 8.975], [8.575, 5.347, 7.084], [7.6, 0.47, 8.88], [8.081, 2.06, 8.323], [2.335, 5.076, 3.966], [6.295, 1.57, 7.898], [3.062, 8.796, 8.114], [6.138, 1.788, 6.024], [5.125, 3.053, 0.916], [4.808, 4.31, 5.165], [1.642, 8.951, 1.309]], "H": [[0.382, 6.61, 5.029], [1.86, 8.177, 5.821], [0.76, 7.388, 7.643], [0.394, 3.384, 3.815], [0.582, 8.658, 0.918], [6.32, 3.828, 3.507], [1.165, 4.749, 6.125], [0.414, 4.737, 7.642], [8.669, 8.278, 3.449], [0.093, 5.607, 3.376], [1.264, 6.593, 0.677], [7.923, 2.292, 4.351], [0.283, 0.986, 2.989], [1.699, 6.072, 3.943], [1.56, 0.78, 4.224], [7.045, 1.602, 2.51], [0.942, 2.324, 6.337], [3.412, 1.018, 1.272], [0.848, 0.174, 8.042], [0.375, 1.83, 1.014], [4.27, 8.574, 8.592], [1.903, 6.373, 8.14], [8.061, 4.304, 4.822], [1.55, 7.794, 3.585], [8.458, 2.621, 2.606], [2.42, 6.355, 1.988], [1.162, 2.418, 8.109], [0.44, 0.125, 5.18], [2.085, 4.851, 8.414]]}}, "structure_relaxed_by_dft": {"cubic_cell_side_angstrom": 9.143, "positions_angstrom": {"B": [[6.392, 8.851, 3.997], [6.675, 3.64, 1.14], [5.211, 0.013, 1.491], [6.374, 7.113, 3.827], [3.808, 7.394, 9.127], [0.334, 4.362, 1.175], [8.677, 0.411, 5.839], [3.844, 8.246, 2.87], [7.46, 8.91, 1.27], [6.996, 6.224, 2.418], [0.214, 6.099, 0.875], [4.513, 8.071, 5.867], [7.733, 8.259, 7.849], [1.479, 1.837, 1.212], [7.928, 8.014, 6.157], [8.811, 4.93, 8.848], [7.021, 4.308, 7.102], [8.957, 0.572, 7.752], [5.556, 7.806, 0.308], [4.96, 3.449, 3.704], [7.596, 8.199, 2.893], [8.622, 5.391, 2.415], [7.304, 2.693, 6.922], [8.828, 1.893, 6.727], [2.81, 7.637, 1.572], [4.454, 1.314, 0.73], [6.614, 6.546, 0.64], [4.501, 5.541, 2.015], [4.786, 6.712, 3.173], [3.578, 1.341, 8.121], [8.162, 3.42, 0.254], [1.971, 4.292, 5.444], [1.93, 3.722, 1.279], [8.062, 7.122, 1.425], [3.526, 3.022, 7.715], [4.89, 2.598, 5.246], [2.833, 5.11, 2.339], [2.794, 6.94, 7.81], [3.369, 1.652, 5.408], [2.78, 4.034, 8.868], [1.925, 2.627, 5.501], [2.141, 2.437, 8.704], [6.341, 7.975, 6.758], [3.67, 6.548, 6.392], [4.971, 2.32, 8.53], [2.354, 2.561, 2.563], [4.973, 0.39, 3.239], [3.773, 0.39, 6.564], [4.885, 8.046, 4.232], [1.523, 3.433, 3.991], [6.2, 8.861, 8.249], [6.867, 6.582, 5.371], [3.403, 5.277, 5.341], [2.127, 8.449, 2.882], [2.358, 1.853, 4.071], [6.934, 0.313, 5.415], [3.735, 4.208, 1.152], [6.013, 5.109, 5.985], [4.343, 6.174, 7.963], [7.72, 5.055, 5.721], [4.252, 1.781, 3.875], [8.201, 3.522, 1.995], [3.446, 3.398, 6.101], [8.829, 7.131, 7.386], [5.437, 6.572, 6.673], [6.576, 0.511, 2.501], [8.639, 6.534, 5.776], [4.5, 7.401, 1.551], [2.805, 8.074, 6.488], [1.405, 0.942, 2.845], [7.002, 4.493, 2.61], [7.764, 1.85, 5.41], [4.478, 4.039, 8.655], [4.126, 2.733, 2.3], [8.082, 6.491, 8.881], [4.062, 5.099, 3.737], [5.654, 5.115, 7.747], [6.015, 5.182, 1.434], [2.591, 0.865, 0.265], [5.541, 0.313, 6.698], [6.992, 4.949, 8.951], [8.539, 5.45, 7.179], [7.628, 0.465, 8.888], [8.092, 2.065, 8.324], [2.318, 5.11, 4.001], [6.311, 1.561, 7.896], [3.021, 8.779, 8.099], [6.153, 1.779, 6.025], [5.144, 2.971, 0.961], [4.815, 4.29, 5.207], [1.62, 9.022, 1.334]], "H": [[0.452, 6.551, 5.092], [1.835, 8.139, 5.821], [0.753, 7.463, 7.672], [0.386, 3.406, 3.736], [0.571, 8.712, 0.92], [6.347, 3.848, 3.545], [1.148, 4.766, 6.148], [0.349, 4.719, 7.711], [8.653, 8.228, 3.429], [0.062, 5.629, 3.396], [1.253, 6.587, 0.675], [7.987, 2.393, 4.389], [0.291, 1.035, 3.22], [1.698, 6.119, 3.932], [2.189, 0.435, 3.808], [6.871, 1.654, 2.566], [0.976, 2.307, 6.338], [3.364, 1.27, 1.341], [0.901, 0.261, 8.065], [0.331, 1.81, 1.012], [4.26, 8.501, 8.59], [1.847, 6.358, 8.099], [8.172, 4.3, 4.941], [1.412, 7.712, 3.49], [8.485, 2.564, 2.599], [2.372, 6.323, 1.96], [1.121, 2.551, 8.165], [0.491, 0.214, 5.174], [2.122, 4.875, 8.419]]}}, "notes_on_the_results": {"known_limit": "A later test found that the cells of amorphous B₇₆H₂₄ at 2.201 g/cm³ (a packing of 102) have partly unmixed. On average, B is 95% of the atoms in a cell's richer half and 58% in the other, where a random mix would give about 82% and 69%. The means over the cells may therefore depend on their size, and needn't be a uniform film's. "}, "run_times": ["melt and quenches on learned NEPs in LAMMPS, and an anneal on PET-MAD-S 1.6, 6 runs (120 to 122 atoms): 4,497 to 4,666 s each on 4 vCPUs (Intel Xeon).", "r²SCAN+rVV10 relaxation in VASP, 6 runs (120 to 122 atoms): 427 to 1,267 s each on 16 vCPUs (AMD EPYC, Intel Xeon).", "r²SCAN response to a field in VASP, 4 runs (120 to 122 atoms): 647 to 937 s each on 16 vCPUs (AMD EPYC).", "r²SCAN+rVV10 force constants in VASP, 2 runs (120 atoms): 466 to 569 s each on 16 vCPUs (AMD EPYC).", "r²SCAN+rVV10 elastic constants in VASP, 6 runs (120 to 122 atoms): 604 to 1,191 s each on 16 vCPUs (AMD EPYC, Intel Xeon).", "HSE06 levels in VASP, 4 runs (120 to 122 atoms): 41 to 96 s each on 16 vCPUs (AMD EPYC, Intel Xeon).", "r²SCAN optical spectrum in VASP, 4 runs (120 to 122 atoms): 112 to 148 s each on 16 vCPUs (AMD EPYC, Intel Xeon).", "a step, with no result: 4,518 s on 16 vCPUs (AMD EPYC).", "r²SCAN+rVV10 force constants in VASP, with no result: 525 s on 16 vCPUs (AMD EPYC)."]}